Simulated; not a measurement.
{"formula": "Sr4CrN4", "space_group": "Pnma", "property": "orbital make-up of the electronic states", "method": {"name": "r²SCAN, with Löwdin's projections of the states", "program": "our DFT code", "known_error": "In our tests on 61 crystals, our DFT code and VASP agreed within 0.05 eV on a centre and 1 point on a share nine times in ten, but another choice of orbitals often changes a share by 10 to 60% of itself, and typically moves a centre by 0.1 eV, or by 0.3 for an early metal's d and 0.7 for a metal's p."}, "notes": ["Our DFT code projects the states on free atoms' orbitals, made orthogonal by Löwdin's method, and our own script averages over energy, so counts and shares are approximate.", "A shell's centre is the mean energy of the middle 80% of its filled states, over all its element's atoms, and its marks are the means around their 10% and 90% points. Its count includes its share of the bonds, so a formally empty shell has one too.", "What a shell has below the lowest energy that is counted, as in the 2s bands of N, O and F, is left out, so its count can be short.", "Energies are from the valence-band top, and states are counted down to −12 eV. A shell may have gaps between its marks, so its centre is a mean and needn't be a level. Weight in a distant band can pull a mark far out, and the centre too.", "The shares of the highest filled and the lowest empty state are means over any states that are degenerate with them. Those within 0.3 eV can differ, since a flatter band nearby can outweigh that state.", "The rest of the states lies in shells that aren't named, such as most elements' outer s, or in no orbital, as between the atoms. Most metals' empty p shells aren't projected on, so their neighbours' counts and shares take in part of that weight.", "The empty d shell of Sr is projected on for the shares, and not for the counts.", "The d shell of Sr is wide enough to take in part of the neighbours' states, so its weight in the filled states can be too high.", "The remaining notes are on the crystal's structure and ground state.", "The gap in r²SCAN is typically 20 to 30% too narrow, by our tests."], "structure": {"cell": {"a": 11.714, "b": 5.232, "c": 11.58}, "sites": [["Sr", "4c", 0.0544, 0.25, 0.1112], ["Sr", "4c", 0.2244, 0.25, 0.4774], ["Sr", "4c", 0.3639, 0.25, 0.1641], ["Sr", "4c", 0.4101, 0.25, 0.8159], ["Cr", "4c", 0.1354, 0.25, 0.8534], ["N", "4c", 0.0698, 0.25, 0.3335], ["N", "4c", 0.1726, 0.25, 0.7098], ["N", "4c", 0.2331, 0.25, 0.9667], ["N", "4c", 0.4959, 0.25, 0.6094]], "relaxed_in": "r²SCAN", "starting_structure": "a calculated one from the Materials Project"}, "values": {"filled_shells": {"Cr 3d": {"electrons_per_atom": 4.5, "centre_eV": -2.95, "lower_mark_eV": -4.2, "upper_mark_eV": -0.7}, "N 2p": {"electrons_per_atom": 4.5, "centre_eV": -2.29, "lower_mark_eV": -3.9, "upper_mark_eV": -0.5}}, "shares_within_0.3_eV_of_the_valence_band_top_percent": {"N 2p": 77, "Sr 4d": 17, "Cr 3d": 1, "the rest": 5}, "shares_within_0.3_eV_of_the_conduction_band_bottom_percent": {"Cr 3d": 51, "Sr 4d": 23, "N 2p": 20, "the rest": 5}, "shares_of_the_highest_filled_state_percent": {"N 2p": 80, "Sr 4d": 15, "the rest": 4}, "shares_of_the_lowest_empty_state_percent": {"Cr 3d": 45, "Sr 4d": 33, "N 2p": 13, "the rest": 9}}, "ground_state": {"method": "r²SCAN", "program": "our DFT code", "energy_above_hull_meV_per_atom": 78, "magnetic_order": "none"}, "run_times": {"this_property": ["Our DFT code, r²SCAN single point with density of states, 2 runs (36 atoms, 45 k-points, 275-point k-mesh for the density of states): 58 to 96 s each on 16 vCPUs (AMD EPYC).", "Of these, the runs added for the analysis of the shells (methods run: r²SCAN) used 26 vCPU-minutes.", "Of these, the runs added for the analysis of the band edges (methods run: r²SCAN) used 15 vCPU-minutes.", "A calculation may also rest on runs that weren't added for it."]}}